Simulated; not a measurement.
{"formula": "Rb2Al2Sb2O7", "space_group": "P-3m1", "property": "Seebeck coefficient against doping and temperature", "of": {"carriers": "holes"}, "method": {"name": "Boltzmann equation at a constant relaxation time, on HSE06's bands with spin–orbit coupling, as our own script fitted them to its levels and r²SCAN's", "program": "The DFT code and BoltzTraP2 26.3.1", "known_error": "In our only tests with gaps over 1 eV in r²SCAN, on three oxides and TiCoSb, whose gaps reach 2.2 eV, it fell short of all 14 measured coefficients, typically by a third. Our checks add no k-points between the lines that a note describes, so a value can occasionally be off by several times what they show, above all where many bands cross near an edge, as in a supercell."}, "notes": ["Each mass is that of one parabolic band with as many holes and the same conductivity or Seebeck coefficient.", "The values without an axis are for grains of all orientations side by side.", "While one sign of carrier conducts, the coefficient depends on how the relaxation time changes with energy, and not on its length. The second set of values has scattering in proportion to the density of states, which in doped crystals missed measurements by more, nearly always falling short, and sometimes had the wrong sign.", "Doping only moves the Fermi level in the static crystal's bands, which is crude at 10²¹ per cm³. Phonon drag and polarons are left out, and whether the crystal can be so doped or so heated isn't calculated.", "The remaining notes are on the crystal's structure and ground state.", "The gap in r²SCAN is typically 20 to 30% too narrow, by our tests."], "caution": "Some of these results are doubtful; see the notes after them.", "structure": {"cell": {"a": 5.686, "c": 8.399}, "sites": [["Rb", "2d", "1/3", "2/3", 0.4071], ["Al", "2c", 0, 0, 0.2037], ["Sb", "2d", "1/3", "2/3", 0.848], ["O", "1a", 0, 0, 0], ["O", "6i", 0.1679, 0.8321, 0.7202]], "relaxed_in": "r²SCAN", "starting_structure": "a calculated one from the Materials Project"}, "values": {"net_doping_per_cm3": [1e+18, 1e+19, 1e+20, 1e+21], "seebeck_coefficient_microvolt_per_K": {"300 K": [738, 540, 342, 145], "600 K": [788, 590, 391, 192], "900 K": [822, 623, 425, 227]}, "seebeck_coefficient_with_scattering_by_density_of_states_microvolt_per_K": {"300 K": [720, 521, 322, 122], "600 K": [792, 593, 395, 204], "900 K": [868, 669, 472, 283]}, "seebeck_coefficient_by_axis_microvolt_per_K": {"a": {"300 K": [764, 566, 368, 175], "600 K": [819, 621, 422, 223], "900 K": [853, 654, 456, 257]}, "c": {"300 K": [719, 521, 322, 118], "600 K": [752, 553, 354, 149], "900 K": [770, 571, 372, 168]}}, "conductivity_over_relaxation_time_1e18_per_ohm_m_s": {"300 K": [0.0065, 0.064, 0.64, 6.0], "600 K": [0.0048, 0.048, 0.48, 4.4], "900 K": [0.0039, 0.039, 0.39, 3.7]}, "conductivity_over_relaxation_time_by_axis_1e18_per_ohm_m_s": {"a": {"300 K": [0.0041, 0.041, 0.41, 4.2], "600 K": [0.0039, 0.039, 0.39, 3.8], "900 K": [0.0037, 0.037, 0.37, 3.6]}, "c": {"300 K": [0.011, 0.11, 1.1, 9.4], "600 K": [0.0067, 0.067, 0.66, 5.6], "900 K": [0.0044, 0.044, 0.44, 3.8]}}, "fermi_level_below_the_valence_band_top_eV": {"300 K": [-0.17, -0.11, -0.05, 0.02], "600 K": [-0.39, -0.27, -0.15, -0.02], "900 K": [-0.62, -0.44, -0.26, -0.07]}, "conductivity_mass_in_electron_masses": {"300 K": [4.4, 4.4, 4.4, 4.7], "600 K": [5.8, 5.8, 5.9, 6.3], "900 K": [7.1, 7.1, 7.2, 7.6]}, "seebeck_mass_in_electron_masses": {"300 K": [6.7, 6.7, 6.6, 5.8], "600 K": [4.9, 4.9, 4.9, 4.5], "900 K": [4.2, 4.2, 4.2, 4.0]}, "highest_power_factor_over_relaxation_time_1e10_W_per_m_K2_s": {"300 K": 13, "600 K": 16, "900 K": 19}, "doping_at_that_power_factor_per_cm3": {"300 K": 7e+20, "600 K": 1e+21, "900 K": 1e+21}, "seebeck_coefficient_at_that_power_factor_microvolt_per_K": {"300 K": 177, "600 K": 192, "900 K": 227}, "gap_of_these_bands_eV": 4.64}, "ground_state": {"method": "r²SCAN", "program": "dft", "energy_above_hull_meV_per_atom": 0, "magnetic_order": "none"}, "notes_on_the_results": {"notes": ["The bands are r²SCAN's, corrected by a fit to HSE06's own levels at 58 k-points. Near the edges the fit misses a point that is left out of it by about 7 meV, on average.", "The bands have a gap of 4.64 eV, against a gap of 3.96 eV in r²SCAN with spin–orbit coupling.", "Within 0.3 eV of their top, the valence bands have maxima at a point near k = (0.15, 0.08, 0) (one valley). Here k is in the reciprocal axes of the conventional cell. Valleys with a barrier of under 15 meV between them count as one. Where two bands cross, the interpolation can make the crossing look like a valley.", "The sums count the calculated bands' states within 1.2 eV of the band edges, with BoltzTraP2's limit on the Fermi function's argument (fd._FD_XMAX) set to 60. For the second set, our script finds the mean squared velocity at each energy in bins of 0.005 meV, on up to eight randomly shifted k-meshes.", "BoltzTraP2 interpolated the bands from 283 k-points that symmetry leaves distinct, and misses further points near the edges by about 2 meV. The crystal's lattice planes lie up to 8.4 Å apart, so each k-point near a band edge was put on a line of 20 across the zone, at right angles to those planes. As a check, the sums were repeated with lines of half as many, and with a Fourier series that is smoother from one line to the next, each time with other random shifts. That changes the given tables of Seebeck coefficients and conductivities by 1% or less, with a coefficient's size taken as at least 86 μV/K and at most 500.", "The highest power factor is sought among the dopings of 10¹⁷ to 10²¹ per cm³ that give the coefficient the carriers' own sign, and leave the Fermi level within 0.5 eV of the gap. At 600 and 900 K it is still rising at one of those limits."]}, "run_times": {"this_property": ["r²SCAN+SOC single point with band energies, 4 runs (13 atoms, 48 k-points): from 7 s (bands at 6 k-points) to 23 s (bands at 76 k-points) on 16 vCPUs (AMD EPYC), summing to 52 s.", "Gaussian-process model of a hybrid's correction to the bands, 4 runs: 1 s each on 4 vCPUs (Intel Xeon), summing to 4 s.", "HSE06+SOC single point with band energies, 3 runs (13 atoms, 18 k-points, light settings): from 85 s to 96 s (both of those: bands at 16 k-points) on 16 vCPUs (AMD EPYC), summing to 4.5 min.", "r²SCAN+SOC single point with band energies, 2 runs (13 atoms, 48 k-points, bands at 108 k-points): 40 to 49 s each on 16 vCPUs (Intel Xeon).", "BoltzTraP2, band interpolation and Boltzmann transport, 3 runs (13 atoms, 9 bands): from 16 s (148 irreducible k-points) to 20 s (283 irreducible k-points) on 4 vCPUs (AMD EPYC), summing to 55 s.", "BoltzTraP2, band interpolation and search for valleys (13 atoms, 9 bands, 73 irreducible k-points): 2 s on 4 vCPUs (AMD EPYC).", "Together these used 1.9 vCPU-hours."]}}